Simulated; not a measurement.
{"series": "Ions by the loss of I from ZnIX, in the gas", "what_changes": "the ligand X", "about": "These values are gathered from the members' own records, and the series may have further members that aren't given here. A pair of members is compared in the methods that have both. The methods disagree on it if two put it in opposite orders, each by more than any stated margin, and it's otherwise too close to tell if one is within that margin. Signs are counted likewise. A percentage is null where the mean size is within the margin. Agreement between methods doesn't show that they're right.", "quantities": [{"quantity": "the threshold at 0 K of dissociative attachment, with the electron on what is lost, in eV", "methods_and_checks": ["A threshold is the least energy that an electron has to bring for the parts at rest, with no barrier or resonance calculated, and a negative one means that the step gives out energy. Single points in PySCF, in a triple-zeta basis with diffuse functions (quadruple zeta for CCSD(T)), on ωB97X-D3(BJ) structures, with a shared spin–orbit shift and, unless the value is vertical, zero-point energy. A member may never have been made. Each ion has the lowest form that any start reached. Other isomers weren't searched for, and may lie lower. Thresholds of attachment aren't checked against measurements."], "members": [{"member": "e⁻ + ZnHI → ZnH + I⁻ (X = H)", "ωB97M-V": 0.44, "PBE0-D3(BJ)": 0.43, "r²SCAN-D4": 0.39, "B2GP-PLYP-D3(BJ)": 0.48, "CCSD(T)": 0.51}, {"member": "e⁻ + ZnMeI → ZnMe + I⁻ (X = Me)", "ωB97M-V": 0.5, "PBE0-D3(BJ)": 0.49, "r²SCAN-D4": 0.46, "B2GP-PLYP-D3(BJ)": 0.54, "CCSD(T)": 0.56}, {"member": "e⁻ + ZnEtI → ZnEt + I⁻ (X = Et)", "ωB97M-V": 0.46, "PBE0-D3(BJ)": 0.45, "r²SCAN-D4": 0.41, "B2GP-PLYP-D3(BJ)": 0.5, "CCSD(T)": 0.52}, {"member": "e⁻ + ZnFI → ZnF + I⁻ (X = F)", "ωB97M-V": 0.26, "PBE0-D3(BJ)": 0.26, "r²SCAN-D4": 0.23, "B2GP-PLYP-D3(BJ)": 0.29, "CCSD(T)": 0.33}, {"member": "e⁻ + ZnClI → ZnCl + I⁻ (X = Cl)", "ωB97M-V": 0.27, "PBE0-D3(BJ)": 0.27, "r²SCAN-D4": 0.23, "B2GP-PLYP-D3(BJ)": 0.3, "CCSD(T)": 0.36}, {"member": "e⁻ + ZnBrI → ZnBr + I⁻ (X = Br)", "ωB97M-V": 0.24, "PBE0-D3(BJ)": 0.24, "r²SCAN-D4": 0.2, "B2GP-PLYP-D3(BJ)": 0.28, "CCSD(T)": 0.33}, {"member": "e⁻ + ZnI2 → ZnI + I⁻ (X = I)", "ωB97M-V": 0.2, "PBE0-D3(BJ)": 0.2, "r²SCAN-D4": 0.17, "B2GP-PLYP-D3(BJ)": 0.24, "CCSD(T)": 0.28}], "agreement": {"margin": 0.05, "all methods": {"on_each_member's_sign": {"agree": 7, "disagree": 0}, "on_each_pair's_order": {"agree": 13, "disagree": 0, "too_close_to_tell": 8}}, "PBE0-D3(BJ) against ωB97M-V": {"on_each_member's_sign": {"agree": 7, "disagree": 0}, "on_each_pair's_order": {"agree": 15, "disagree": 0, "too_close_to_tell": 6}, "mean_difference": -0.00429, "mean_absolute_difference_as_percent_of_the_mean_size": 1.3, "mean_absolute_difference_in_changes_between_members_as_percent_of_their_mean_size": 3.9}, "r²SCAN-D4 against ωB97M-V": {"on_each_member's_sign": {"agree": 7, "disagree": 0}, "on_each_pair's_order": {"agree": 15, "disagree": 0, "too_close_to_tell": 6}, "mean_difference": -0.04, "mean_absolute_difference_as_percent_of_the_mean_size": 11.8, "mean_absolute_difference_in_changes_between_members_as_percent_of_their_mean_size": 6.6}, "B2GP-PLYP-D3(BJ) against ωB97M-V": {"on_each_member's_sign": {"agree": 7, "disagree": 0}, "on_each_pair's_order": {"agree": 14, "disagree": 0, "too_close_to_tell": 7}, "mean_difference": 0.0371, "mean_absolute_difference_as_percent_of_the_mean_size": 11.0, "mean_absolute_difference_in_changes_between_members_as_percent_of_their_mean_size": 3.3}, "CCSD(T) against ωB97M-V": {"on_each_member's_sign": {"agree": 7, "disagree": 0}, "on_each_pair's_order": {"agree": 13, "disagree": 0, "too_close_to_tell": 8}, "mean_difference": 0.0743, "mean_absolute_difference_as_percent_of_the_mean_size": 21.9, "mean_absolute_difference_in_changes_between_members_as_percent_of_their_mean_size": 10.5}}}, {"quantity": "the threshold at 0 K of dissociative ionisation, in eV", "methods_and_checks": ["A threshold is the least energy that an electron has to bring for the parts at rest, with no barrier or resonance calculated, and a negative one means that the step gives out energy. Single points in PySCF, in a triple-zeta basis with diffuse functions (quadruple zeta for CCSD(T)), on ωB97X-D3(BJ) structures, with a shared spin–orbit shift and, unless the value is vertical, zero-point energy. A member may never have been made. Each ion has the lowest form that any start reached. Other isomers weren't searched for, and may lie lower. The check that follows covers only the members that are marked as within it. On 16 measured thresholds of dissociative ionisation (of halomethanes, three hydrides and three carbonyls), ωB97M-V is off by a mean of 0.25 eV (2.1%), which passes the limit of 3% that was set beforehand, as do its trends."], "members": [{"member": "e⁻ + ZnHI → ZnH⁺ + I + 2 e⁻ (X = H)", "ωB97M-V": 11.18, "PBE0-D3(BJ)": 11.33, "r²SCAN-D4": 11.5, "B2GP-PLYP-D3(BJ)": 11.26, "CCSD(T)": 11.26}, {"member": "e⁻ + ZnMeI → ZnMe⁺ + I + 2 e⁻ (X = Me)", "ωB97M-V": 10.67, "PBE0-D3(BJ)": 10.77, "r²SCAN-D4": 10.9, "B2GP-PLYP-D3(BJ)": 10.69, "CCSD(T)": 10.74}, {"member": "e⁻ + ZnEtI → ZnEt⁺ + I + 2 e⁻ (X = Et)", "ωB97M-V": 10.36, "PBE0-D3(BJ)": 10.4, "r²SCAN-D4": 10.5, "B2GP-PLYP-D3(BJ)": 10.34, "CCSD(T)": 10.42}, {"member": "e⁻ + ZnFI → ZnF⁺ + I + 2 e⁻ (X = F)", "ωB97M-V": 12.57, "PBE0-D3(BJ)": 12.73, "r²SCAN-D4": 12.89, "B2GP-PLYP-D3(BJ)": 12.64, "CCSD(T)": 12.61}, {"member": "e⁻ + ZnClI → ZnCl⁺ + I + 2 e⁻ (X = Cl)", "ωB97M-V": 12.07, "PBE0-D3(BJ)": 12.21, "r²SCAN-D4": 12.37, "B2GP-PLYP-D3(BJ)": 12.14, "CCSD(T)": 12.16}, {"member": "e⁻ + ZnBrI → ZnBr⁺ + I + 2 e⁻ (X = Br)", "ωB97M-V": 11.81, "PBE0-D3(BJ)": 11.93, "r²SCAN-D4": 12.09, "B2GP-PLYP-D3(BJ)": 11.86, "CCSD(T)": 11.9}, {"member": "e⁻ + ZnI2 → ZnI⁺ + I + 2 e⁻ (X = I)", "ωB97M-V": 11.41, "PBE0-D3(BJ)": 11.52, "r²SCAN-D4": 11.67, "B2GP-PLYP-D3(BJ)": 11.43, "CCSD(T)": 11.47}], "agreement": {"margin": 0.05, "all methods": {"on_each_member's_sign": {"agree": 7, "disagree": 0}, "on_each_pair's_order": {"agree": 21, "disagree": 0}}, "PBE0-D3(BJ) against ωB97M-V": {"on_each_member's_sign": {"agree": 7, "disagree": 0}, "on_each_pair's_order": {"agree": 21, "disagree": 0}, "mean_difference": 0.117, "mean_absolute_difference_as_percent_of_the_mean_size": 1.0, "mean_absolute_difference_in_changes_between_members_as_percent_of_their_mean_size": 4.9}, "r²SCAN-D4 against ωB97M-V": {"on_each_member's_sign": {"agree": 7, "disagree": 0}, "on_each_pair's_order": {"agree": 21, "disagree": 0}, "mean_difference": 0.264, "mean_absolute_difference_as_percent_of_the_mean_size": 2.3, "mean_absolute_difference_in_changes_between_members_as_percent_of_their_mean_size": 7.6}, "B2GP-PLYP-D3(BJ) against ωB97M-V": {"on_each_member's_sign": {"agree": 7, "disagree": 0}, "on_each_pair's_order": {"agree": 21, "disagree": 0}, "mean_difference": 0.0414, "mean_absolute_difference_as_percent_of_the_mean_size": 0.4, "mean_absolute_difference_in_changes_between_members_as_percent_of_their_mean_size": 4.5}, "CCSD(T) against ωB97M-V": {"on_each_member's_sign": {"agree": 7, "disagree": 0}, "on_each_pair's_order": {"agree": 21, "disagree": 0}, "mean_difference": 0.07, "mean_absolute_difference_as_percent_of_the_mean_size": 0.6, "mean_absolute_difference_in_changes_between_members_as_percent_of_their_mean_size": 2.3}}}, {"quantity": "the threshold at 0 K of dissociative attachment, with the electron on what remains, in eV", "methods_and_checks": ["A threshold is the least energy that an electron has to bring for the parts at rest, with no barrier or resonance calculated, and a negative one means that the step gives out energy. Single points in PySCF, in a triple-zeta basis with diffuse functions (quadruple zeta for CCSD(T)), on ωB97X-D3(BJ) structures, with a shared spin–orbit shift and, unless the value is vertical, zero-point energy. A member may never have been made. Each ion has the lowest form that any start reached. Other isomers weren't searched for, and may lie lower. Thresholds of attachment aren't checked against measurements."], "members": [{"member": "e⁻ + ZnHI → ZnH⁻ + I (X = H)", "ωB97M-V": 2.54, "PBE0-D3(BJ)": 2.63, "r²SCAN-D4": 2.66, "B2GP-PLYP-D3(BJ)": 2.67, "CCSD(T)": 2.6}, {"member": "e⁻ + ZnMeI → ZnMe⁻ + I (X = Me)", "ωB97M-V": 2.61, "PBE0-D3(BJ)": 2.71, "r²SCAN-D4": 2.73, "B2GP-PLYP-D3(BJ)": 2.69, "CCSD(T)": 2.64}, {"member": "e⁻ + ZnEtI → ZnEt⁻ + I (X = Et)", "ωB97M-V": 2.6, "PBE0-D3(BJ)": 2.72, "r²SCAN-D4": 2.73, "B2GP-PLYP-D3(BJ)": 2.69, "CCSD(T)": 2.64}, {"member": "e⁻ + ZnFI → ZnF⁻ + I (X = F)", "ωB97M-V": 1.22, "PBE0-D3(BJ)": 1.35, "r²SCAN-D4": 1.35, "B2GP-PLYP-D3(BJ)": 1.31, "CCSD(T)": 1.33}, {"member": "e⁻ + ZnClI → ZnCl⁻ + I (X = Cl)", "ωB97M-V": 1.04, "PBE0-D3(BJ)": 1.18, "r²SCAN-D4": 1.19, "B2GP-PLYP-D3(BJ)": 1.12, "CCSD(T)": 1.14}, {"member": "e⁻ + ZnBrI → ZnBr⁻ + I (X = Br)", "ωB97M-V": 0.93, "PBE0-D3(BJ)": 1.07, "r²SCAN-D4": 1.08, "B2GP-PLYP-D3(BJ)": 1.01, "CCSD(T)": 1.03}, {"member": "e⁻ + ZnI2 → ZnI⁻ + I (X = I)", "ωB97M-V": 0.79, "PBE0-D3(BJ)": 0.94, "r²SCAN-D4": 0.96, "B2GP-PLYP-D3(BJ)": 0.88, "CCSD(T)": 0.9}], "agreement": {"margin": 0.05, "all methods": {"on_each_member's_sign": {"agree": 7, "disagree": 0}, "on_each_pair's_order": {"agree": 18, "disagree": 0, "too_close_to_tell": 3}}, "PBE0-D3(BJ) against ωB97M-V": {"on_each_member's_sign": {"agree": 7, "disagree": 0}, "on_each_pair's_order": {"agree": 20, "disagree": 0, "too_close_to_tell": 1}, "mean_difference": 0.124, "mean_absolute_difference_as_percent_of_the_mean_size": 7.4, "mean_absolute_difference_in_changes_between_members_as_percent_of_their_mean_size": 2.7}, "r²SCAN-D4 against ωB97M-V": {"on_each_member's_sign": {"agree": 7, "disagree": 0}, "on_each_pair's_order": {"agree": 20, "disagree": 0, "too_close_to_tell": 1}, "mean_difference": 0.139, "mean_absolute_difference_as_percent_of_the_mean_size": 8.3, "mean_absolute_difference_in_changes_between_members_as_percent_of_their_mean_size": 2.2}, "B2GP-PLYP-D3(BJ) against ωB97M-V": {"on_each_member's_sign": {"agree": 7, "disagree": 0}, "on_each_pair's_order": {"agree": 18, "disagree": 0, "too_close_to_tell": 3}, "mean_difference": 0.0914, "mean_absolute_difference_as_percent_of_the_mean_size": 5.5, "mean_absolute_difference_in_changes_between_members_as_percent_of_their_mean_size": 1.7}, "CCSD(T) against ωB97M-V": {"on_each_member's_sign": {"agree": 7, "disagree": 0}, "on_each_pair's_order": {"agree": 18, "disagree": 0, "too_close_to_tell": 3}, "mean_difference": 0.0786, "mean_absolute_difference_as_percent_of_the_mean_size": 4.7, "mean_absolute_difference_in_changes_between_members_as_percent_of_their_mean_size": 4.1}}}]}